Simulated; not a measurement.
{"formula": "YAuGeTe3", "space_group": "Cmcm", "property": "band gap", "method": {"name": "HSE06, without phonons or spin–orbit coupling, but for the values that name the coupling", "program": "dft", "known_error": "In our tests HSE06 closed several narrow gaps, of up to 0.3 eV, and an optical one of 0.75 eV. A zero can also be false where the real crystal has a lower symmetry."}, "notes": ["The calculation keeps the crystal's symmetry, so it could miss a gap that needs orbitals or charges to order, or atoms to pair."], "values": {"band_gap_eV": 0.0, "band_gap_with_spin_orbit_eV": 0.0}, "structure": {"cell": {"a": 4.121, "b": 14.761, "c": 11.288}, "sites": [["Y", "4a", 0, 0, 0], ["Au", "4c", 0, 0.4636, 0.25], ["Ge", "4c", 0, 0.8247, 0.25], ["Te", "4c", 0, 0.0899, 0.25], ["Te", "8f", 0, 0.3503, 0.0538]], "relaxed_in": "r²SCAN+rVV10", "starting_structure": "a calculated one from the Open Quantum Materials Database"}, "ground_state": {"method": "r²SCAN+rVV10", "program": "dft", "energy_above_hull_meV_per_atom": 124, "band_gap_eV": 0.0, "band_gap_with_spin_orbit_eV": 0.0, "magnetic_order": "none"}, "notes_on_the_results": {"notes": ["The valence and conduction bands overlap, by at least 0.23 eV.", "When HSE06 is made self-consistent with spin–orbit coupling, any gap is still under 0.05 eV."]}, "run_times": {"this_property": ["HSE06 single point with band energies (12 atoms, 81 k-points, bands at 7 k-points): 81 s on 16 vCPUs (Intel Xeon).", "HSE06+SOC single point with band energies (12 atoms, 81 k-points, bands at 2 k-points): 8.2 min on 16 vCPUs (Intel Xeon).", "Together these used 2.5 vCPU-hours."]}}